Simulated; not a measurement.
{"formula": "Zr6TiPd", "space_group": "I4/mmm", "property": "orbital make-up of the electronic states", "method": {"name": "r²SCAN, with Löwdin's projections of the states", "program": "our DFT code", "known_error": "In our tests on 61 crystals, our DFT code and VASP agreed within 0.05 eV on a centre and 1 point on a share nine times in ten, but another choice of orbitals often changes a share by 10 to 60% of itself, and typically moves a centre by 0.1 eV, or by 0.3 for an early metal's d and 0.7 for a metal's p."}, "notes": ["Our DFT code projects the states on free atoms' orbitals, made orthogonal by Löwdin's method, and our own script averages over energy, so counts and shares are approximate.", "A shell's centre is the mean energy of the middle 80% of its filled states, over all its element's atoms, and its marks are the means around their 10% and 90% points. Its count includes its share of the bonds, so a formally empty shell has one too.", "Energies are from the Fermi level, and states are counted down to −12 eV, or −17 for Zr 4d and Ti 3d. A shell may have gaps between its marks, so its centre is a mean and needn't be a level. Weight in a distant band can pull a mark far out, and the centre too.", "Densities of states are of both spins, and are converged to about 5%, except beside narrow peaks and in dips. Those at the Fermi level are averaged over about 0.1 eV, so beside a steep edge they take in its tail.", "The rest of the states lies in shells that aren't named, such as most elements' outer s, or in no orbital, as between the atoms. Most metals' empty p shells aren't projected on, so their neighbours' counts and shares take in part of that weight.", "The remaining notes are on the crystal's structure and ground state.", "r²SCAN can give a metal moments that are too large, or that the real one lacks, and can choose the wrong order."], "caution": "The crystal's structure or ground state is in some doubt; see the notes after the results.", "structure": {"cell": {"a": 4.714, "c": 15.368}, "sites": [["Zr", "4e", 0, 0, 0.2434], ["Zr", "8g", 0, 0.5, 0.1145], ["Ti", "2a", 0, 0, 0], ["Pd", "2b", 0, 0, 0.5]], "relaxed_in": "r²SCAN", "starting_structure": "a calculated one from the Alexandria database"}, "values": {"filled_shells": {"Zr 4d": {"electrons_per_atom": 3.1, "centre_eV": -1.41, "lower_mark_eV": -3.2, "upper_mark_eV": -0.3}, "Ti 3d": {"electrons_per_atom": 2.9, "centre_eV": -1.12, "lower_mark_eV": -2.9, "upper_mark_eV": -0.3}, "Pd 4d": {"electrons_per_atom": 9.2, "centre_eV": -3.69, "lower_mark_eV": -4.0, "upper_mark_eV": -2.4}}, "states_at_the_fermi_level_per_eV_per_atom": 0.97, "mean_states_per_eV_per_atom_in_ranges_from_the_fermi_level": {"−1.5 to 0 eV": 1.2, "−0.3 to 0 eV": 1.04, "0 to 0.3 eV": 1.13, "0 to 1.5 eV": 1.13}, "shares_at_the_fermi_level_percent": {"Zr 4d": 71, "Ti 3d": 8, "Pd 4d": 3, "the rest": 17}, "states_at_the_fermi_level_per_eV_per_atom_of_its_element": {"Zr 4d": 0.92, "Ti 3d": 0.65, "Pd 4d": 0.23}}, "ground_state": {"method": "r²SCAN", "program": "our DFT code", "energy_above_hull_meV_per_atom": 76, "magnetic_order": "antiferromagnetic", "kind_of_order_is_decided_in_this_method": false}, "notes_on_the_results": {"notes": ["Within 1.5 eV of the Fermi level the density of states, per eV and atom and averaged over about 0.1 eV, is highest (1.63) at −0.70 eV. Within 1.5 eV of the Fermi level it is lowest (0.87) at +0.45 eV.", "The remaining notes are on the crystal's structure and ground state.", "The magnetic order is undecided, since the lowest states are too close to rank with confidence."]}, "run_times": {"this_property": ["Our DFT code, r²SCAN single point with density of states (32 atoms, 192 k-points, 588-point k-mesh for the density of states, spin-polarised): 8.0 min on 16 vCPUs (AMD EPYC)."]}}